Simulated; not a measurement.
{"formula": "LiHgNpO5", "space_group": "C2/c", "property": "orbital make-up of the electronic states", "method": {"name": "r²SCAN, with Löwdin's projections of the states", "program": "our DFT code", "known_error": "In our tests on 61 crystals, our DFT code and VASP agreed within 0.05 eV on a centre and 1 point on a share nine times in ten, but another choice of orbitals often changes a share by 10 to 60% of itself, and typically moves a centre by 0.1 eV, or by 0.3 for an early metal's d and 0.7 for a metal's p."}, "notes": ["Our DFT code projects the states on free atoms' orbitals, made orthogonal by Löwdin's method, and our own script averages over energy, so counts and shares are approximate.", "A shell's centre is the mean energy of the middle 80% of its filled states, over all its element's atoms, and its marks are the means around their 10% and 90% points. Its count includes its share of the bonds, so a formally empty shell has one too.", "What a shell has below the lowest energy that is counted, as in the 2s bands of N, O and F, is left out, so its count can be short.", "Energies are from the valence-band top, and states are counted down to −12 eV, or −17 for Hg 5d. A shell may have gaps between its marks, so its centre is a mean and needn't be a level. Weight in a distant band can pull a mark far out, and the centre too.", "In reality the 5f states of Np are much changed by spin–orbit coupling and by correlation, which are left out, so their figures are only a rough guide.", "The shares of the highest filled and the lowest empty state are means over any states that are degenerate with them. Those within 0.3 eV can differ, since a flatter band nearby can outweigh that state.", "The rest of the states lies in shells that aren't named, such as most elements' outer s, or in no orbital, as between the atoms. Most metals' empty p shells aren't projected on, so their neighbours' counts and shares take in part of that weight.", "The d shell of Np is wide enough to take in part of the neighbours' states, so its weight in the filled states can be too high.", "These states are calculated without spin–orbit coupling, which would split Hg 5d.", "The remaining notes are on the crystal's structure and ground state.", "Where empty 5f levels set the gap, that in r²SCAN can be far narrower than a hybrid functional's, and we haven't tested it against measurement.", "With spin–orbit coupling a gap in r²SCAN is usually too narrow, so it needn't be nearer the real one than the gap without."], "structure": {"cell": {"a": 6.449, "b": 10.279, "c": 7.726, "beta": 112}, "sites": [["Li", "4e", 0, 0.0372, 0.25], ["Hg", "4e", 0, 0.4315, 0.25], ["Np", "4c", 0.25, 0.25, 0], ["O", "4e", 0, 0.6835, 0.25], ["O", "8f", 0.0416, 0.1669, 0.0672], ["O", "8f", 0.2312, 0.4285, 0.1346]], "relaxed_in": "r²SCAN", "starting_structure": "a calculated one from the Alexandria database"}, "values": {"filled_shells": {"Hg 5d": {"electrons_per_atom": 9.7, "centre_eV": -5.21, "lower_mark_eV": -6.1, "upper_mark_eV": -2.9}, "Np 6d": {"electrons_per_atom": 1.7, "centre_eV": -3.52, "lower_mark_eV": -5.0, "upper_mark_eV": -1.8}, "Np 5f": {"electrons_per_atom": 3.5, "centre_eV": -2.18, "lower_mark_eV": -3.4, "upper_mark_eV": -0.7}, "O 2p": {"electrons_per_atom": 4.6, "centre_eV": -2.28, "lower_mark_eV": -4.4, "upper_mark_eV": -0.5}}, "shares_within_0.3_eV_of_the_valence_band_top_percent": {"O 2p": 80, "Np 5f": 7, "Hg 5d": 5, "the rest": 8}, "shares_within_0.3_eV_of_the_conduction_band_bottom_percent": {"Np 5f": 98, "O 2p": 1, "the rest": 1}, "shares_of_the_highest_filled_state_percent": {"O 2p": 71, "Np 5f": 8, "Hg 5d": 8, "the rest": 13}, "shares_of_the_lowest_empty_state_percent": {"Np 5f": 99}}, "ground_state": {"method": "r²SCAN", "program": "our DFT code", "energy_above_hull_meV_per_atom": 34, "magnetic_order": "none"}, "run_times": {"this_property": ["Our DFT code, r²SCAN single point with density of states (16 atoms, 100 k-points, 968-point k-mesh for the density of states): 39 s on 16 vCPUs (Intel Xeon)."]}}